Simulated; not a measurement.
{"series": "Al(C2H5)3Cl* + TiCpCl2* → Ti(C2H5)CpCl2* + Al(C2H5)2Cl* (Cp is cyclopentadienyl, C5H5), on the clean faces of conductors", "what_changes": "the face", "about": "These values are gathered from the members' own records, and the series may have further members that aren't given here. A pair of members is compared in the methods that have both. The methods disagree on it if two put it in opposite orders, each by more than any stated margin, and it's otherwise too close to tell if one is within that margin. Signs are counted likewise. A percentage is null where the mean size is within the margin. Agreement between methods doesn't show that they're right.", "quantities": [{"quantity": "the reaction's energy, in eV", "methods_and_checks": ["Plane-wave PAW DFT. rev-vdW-DF2 made the structures and vibrations, from starts that learned potentials proposed, and r²SCAN+rVV10, optB88-vdW and RPBE are single points on those structures. optB88-vdW is close kin to rev-vdW-DF2, so their agreement shows little, and RPBE has no dispersion, so it binds large fragments too weakly. A star marks what is adsorbed. Each fragment is alone in its cell on a clean face, where a film that grows is crowded and rough. Energies are electronic, with no zero-point energy unless they say so. Against 9 binding energies of H, O and small molecules on Ru, Rh and Ir, derived from measurements, the mean absolute error was 0.33 eV (29% of the mean size) in rev-vdW-DF2, 0.49 (43%) in r²SCAN+rVV10, 0.33 (29%) in optB88-vdW and 0.29 (25%) in RPBE. In rev-vdW-DF2, all of them were too strong. RPBE's error is mostly that of NH₃ and two alkanes, which it binds too weakly or not at all. In rev-vdW-DF2, 7 differences between them of over 0.2 eV (0.61 on average) were 25% off, and 100% had the right sign. So rev-vdW-DF2 missed our pass mark (0.2 eV and 25%, with differences under 50% off and 85% right in sign). Trends between faces are barely tested. No measured case had a halogen, a precursor or a large ligand, or was on Mo or a compound. In all 26 whole reactions that were checked against tabulated enthalpies (of metal halides, carbonyls and RuO₄), all four methods put the way from the gaseous precursor to the film too far uphill, by a mean 1.6 to 1.9 eV a molecule (47% to 57% of the mean size). Their spread doesn't show this error, and how it's shared among the steps is unknown."], "members": [{"member": "Al₃Ti(110)", "note": "TiCpCl2* has a moment in r²SCAN+rVV10 that differs from rev-vdW-DF2's by over 2 μB, so that energy may include the slab's own magnetism. Ti(C2H5)CpCl2* is 0.31 eV higher in rev-vdW-DF2 in the lowest pose found with no bond past the usual limit.", "rev-vdW-DF2": 0.33, "r²SCAN+rVV10": 0.5, "optB88-vdW": 0.45, "RPBE": 0.88}, {"member": "γ-TiAl(110)", "note": "TiCpCl2* has a moment, but r²SCAN+rVV10 would make the whole slab a magnet. So that method ran without spin, and its energy includes rev-vdW-DF2's change with spin, of -0.02 eV. TiCpCl2* has a moment in RPBE that differs from rev-vdW-DF2's by over 2 μB, so that energy may include the slab's own magnetism.", "rev-vdW-DF2": 0.14, "r²SCAN+rVV10": 0.02, "optB88-vdW": 0.28, "RPBE": 0.71}]}, {"quantity": "the barrier, as the rise from the reactants to the highest of them, the top and the products, in eV"}]}